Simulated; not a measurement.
{"material": "amorphous SiO₂/largely crystalline HfO₂ with an oxide layer of 75% Sr and 25% Ge", "family": "dipole layers between amorphous silica and largely crystalline hafnia", "design": {"dopant": "Ge", "codopant": "Sr", "share": 75}, "added_cations_1e14_per_cm2": {"Ge": 1.81, "Sr": 5.44}, "method": "Learned potentials made this structure. NEP89 quenched the two films, and PET-MAD relaxed them, and then, with every mass set to 25 u, melted the middle of the stack at 5000 K, held it at 3200 K for 4.5 ps, cooled it to 1400 K in 9 ps and then to 100 K, and relaxed it. r²SCAN at 500 eV (PAW, Γ point, dipole correction) then relaxed it for up to 12 steps, towards 0.12 eV/Å. Atoms tagged 0 stayed where the potentials put them, and those tagged 2 moved as one body. The undoped stacks' and crystalline oxides' values were calculated beforehand in the DFT code, with the same PAW files. A threshold shift is the vacuum step of a blank, which is the same stack with a layer of HfO₂, less this stack's.", "check_against_measurements": "This method missed its check: for six elements, differences between mean shifts were 0.32 V off, where 0.25 was allowed and predicting no change gives 0.44. That supports a large change's direction, and not its size. The other quantities are unchecked. No measured shift was compared for Ge. Measured with Sr alone, in other stacks: the most negative of five caps of unknown dose (Kirsch et al., Applied Physics Letters, 2008), whose shifts were 0.25 to 0.6 V in size (Sivasubramani et al., VLSI Symposium 2007).", "limits": "There is no silicon channel, gate metal or fixed charge, and the layer was put at the interface by hand. The potentials have no explicit long-range electrostatics. PET-MAD's energies favour large dipoles more than r²SCAN's do, so it probably exaggerates differences between layers. The slab's free faces can set its gap. The melt's height is fixed by an assumed volume for each oxide, which the added thickness mostly repeats.", "note": "This is one small glass. Its step scatters from glass to glass by 0.6 to 1.2 V, depending on the layer, so only the mean of many is a prediction. A state's shares are as the DFT code divides it among the atoms, and another division would give other shares.", "zero_of_the_shifts": "The blank only adds HfO₂ to HfO₂, which should shift nothing, yet its vacuum step lies 0.26 ± 0.05 V from that of the stack with no layer, for an unknown cause. So the zero of these shifts is unsure by about that much, and those from the blank were mostly more negative than the measured ones.", "threshold_shift_of_all_cells_V": {"mean": -0.923, "standard_error": 0.083, "cells": 128, "mean_from_the_stack_with_no_layer": -0.659}, "r2SCAN": {"vacuum_step_hafnia_less_silica_eV": -2.043, "slab_gap_eV": 3.566, "highest_filled_state_shares": {"Si": 0.04, "O": 0.95, "Hf": 0.0, "Sr": 0.01, "Ge": 0.0}, "lowest_empty_state_shares": {"Si": 0.0, "O": 0.39, "Hf": 0.61, "Sr": 0.0, "Ge": 0.0}, "threshold_shift_V": 0.202, "largest_force_left_eV_per_angstrom": 0.049, "dopants": {"Ge": {"effective_coordination_number": 3.94, "oxygen_bond_angstrom": 1.753, "share_of_its_oxygens_on_Si": 0.25, "share_of_its_oxygens_on_Hf": 0.5}, "Sr": {"effective_coordination_number": 5.47, "oxygen_bond_angstrom": 2.569, "share_of_its_oxygens_on_Si": 0.68, "share_of_its_oxygens_on_Hf": 0.36}}, "Si_O_Si_bridges": 42, "oxygens_on_one_Si": 13, "O_O_bonds": 0}, "structure_from_the_learned_potentials": {"cell_angstrom": [10.5, 10.5, 29.0], "elements": "Si O O O O Si Si O O O Si O Si O O Si Si O Si Si O O O O O O O Si O O Si O O O O O O O Si O Si Si O O Si O Si O O O O Si O O O O Si O O O Si O O Si O O Si O O Si Si Si O O O O Hf O O Hf Hf O O O O O Hf O O O O O Hf O O O Hf O O O O O O Hf O O Hf Hf Hf O O O O O Hf O O Hf Hf Hf O O Hf O O Hf O O O O Hf Hf O O Hf O Hf O Hf Hf O Hf Hf O O O Sr Sr Ge O Sr Sr O O O O O O O Sr Ge Sr", "tags": "111110100100100011010101010011010011110010011010100100100001111001011011112111211211121112121122212211112122121221111112222221212122112222122222111111111111111111", "positions_angstrom": [[2.328, 2.54, 16.851], [9.604, 5.372, 10.538], [2.04, 8.553, 11.466], [5.463, 7.858, 15.474], [1.389, 2.219, 18.207], [1.683, 9.349, 5.857], [9.256, 6.617, 9.566], [3.358, 4.165, 8.453], [4.925, 0.256, 5.614], [8.324, 7.67, 10.348], [9.61, 0.079, 6.041], [5.833, 0.377, 8.081], [4.964, 1.894, 10.85], [0.012, 7.313, 8.733], [5.95, 8.423, 5.285], [5.747, 9.278, 8.351], [7.999, 1.391, 9.74], [2.769, 4.043, 17.283], [7.364, 8.308, 6.129], [8.448, 9.23, 10.72], [2.105, 6.207, 7.7], [4.622, 8.102, 11.789], [8.967, 1.576, 5.863], [0.527, 3.175, 11.647], [4.511, 8.769, 7.406], [5.664, 9.111, 9.923], [7.072, 8.589, 7.712], [4.584, 9.181, 5.812], [9.093, 1.689, 10.928], [0.975, 0.59, 12.131], [1.116, 0.447, 8.162], [4.95, 3.082, 11.905], [8.209, 4.13, 6.553], [3.106, 8.949, 5.134], [0.59, 5.451, 15.769], [3.213, 6.146, 12.444], [8.247, 10.296, 9.514], [7.288, 9.629, 11.775], [8.014, 2.541, 6.785], [8.266, 6.064, 8.454], [6.467, 8.316, 14.227], [0.682, 6.831, 7.329], [0.907, 7.991, 6.25], [9.958, 9.259, 11.327], [5.579, 9.444, 11.631], [1.533, 2.036, 8.147], [10.248, 1.816, 12.104], [8.243, 2.182, 8.357], [1.566, 5.001, 10.124], [2.145, 10.183, 7.169], [6.48, 2.259, 6.378], [0.983, 9.763, 11.12], [10.131, 0.107, 7.599], [10.202, 5.732, 6.673], [9.532, 1.762, 13.525], [7.892, 6.78, 5.96], [8.597, 5.654, 6.904], [3.987, 2.076, 7.187], [8.492, 9.428, 5.722], [0.455, 5.482, 12.738], [0.445, 4.786, 11.301], [3.478, 6.654, 9.883], [6.548, 1.847, 10.307], [5.31, 1.259, 6.818], [0.48, 10.253, 5.163], [3.757, 1.956, 9.74], [3.064, 2.584, 8.385], [1.25, 10.33, 9.639], [7.755, 8.954, 15.025], [2.675, 5.5, 9.02], [3.24, 7.349, 11.402], [4.739, 6.536, 16.05], [4.853, 0.436, 11.615], [1.596, 2.483, 15.419], [1.939, 9.326, 22.052], [3.216, 2.683, 19.952], [5.448, 9.698, 19.588], [5.18, 6.308, 17.587], [8.937, 9.326, 22.051], [5.471, 1.585, 17.039], [1.97, 7.769, 19.886], [3.689, 9.0, 23.865], [4.031, 8.027, 19.796], [5.347, 1.188, 19.049], [7.232, 0.984, 16.215], [1.934, 1.353, 21.851], [0.033, 9.38, 17.794], [0.55, 4.932, 20.226], [1.995, 6.387, 18.407], [5.438, 4.074, 22.051], [7.314, 2.788, 20.148], [8.939, 4.078, 22.054], [5.311, 6.483, 19.547], [0.124, 0.505, 20.201], [3.688, 1.307, 23.805], [0.187, 6.559, 23.816], [3.69, 10.438, 22.334], [1.855, 9.535, 18.82], [7.188, 6.558, 23.81], [1.939, 4.077, 22.049], [8.812, 8.169, 17.702], [7.214, 10.47, 20.299], [3.672, 10.467, 20.337], [5.302, 2.86, 20.046], [0.191, 3.748, 23.864], [6.726, 7.977, 19.539], [5.438, 7.853, 23.441], [0.187, 10.44, 22.335], [7.776, 4.127, 18.467], [7.187, 3.748, 23.866], [5.147, 5.286, 15.067], [0.187, 9.001, 23.864], [8.936, 1.354, 21.854], [9.147, 2.746, 18.392], [2.115, 4.308, 19.25], [3.816, 5.15, 20.169], [0.971, 8.17, 16.465], [8.728, 1.31, 19.739], [8.67, 7.173, 19.544], [8.937, 7.854, 23.442], [8.939, 6.605, 21.857], [3.689, 6.557, 23.813], [5.437, 2.602, 23.44], [5.436, 1.353, 21.854], [0.188, 1.307, 23.807], [2.034, 0.964, 19.706], [7.186, 8.999, 23.865], [5.674, 9.798, 17.575], [5.436, 6.601, 21.857], [10.485, 8.042, 19.774], [8.938, 2.602, 23.44], [1.937, 7.855, 23.445], [8.998, 5.655, 18.472], [6.964, 5.374, 20.097], [0.188, 5.192, 22.342], [5.439, 9.324, 22.049], [3.689, 5.191, 22.34], [7.189, 1.306, 23.812], [7.528, 9.583, 16.884], [7.189, 5.19, 22.339], [1.937, 6.605, 21.86], [1.938, 2.602, 23.437], [7.189, 10.44, 22.338], [3.688, 3.748, 23.865], [5.664, 9.519, 13.459], [5.753, 3.413, 18.111], [9.112, 6.002, 14.258], [9.606, 2.234, 16.012], [6.443, 4.069, 15.166], [7.7, 4.267, 16.384], [5.68, 5.421, 12.181], [1.865, 0.074, 14.795], [3.133, 6.625, 15.81], [3.457, 1.331, 16.803], [0.174, 0.115, 16.314], [7.327, 4.09, 13.679], [6.996, 7.048, 13.415], [5.449, 2.632, 15.27], [8.813, 0.078, 18.165], [6.941, 1.403, 13.376], [1.56, 6.553, 16.643], [2.335, 4.67, 14.123]]}, "structure_after_r2SCAN": {"cell_angstrom": [10.5, 10.5, 29.0], "elements": "Si O O O O Si Si O O O Si O Si O O Si Si O Si Si O O O O O O O Si O O Si O O O O O O O Si O Si Si O O Si O Si O O O O Si O O O O Si O O O Si O O Si O O Si O O Si Si Si O O O O Hf O O Hf Hf O O O O O Hf O O O O O Hf O O O Hf O O O O O O Hf O O Hf Hf Hf O O O O O Hf O O Hf Hf Hf O O Hf O O Hf O O O O Hf Hf O O Hf O Hf O Hf Hf O Hf Hf O O O Sr Sr Ge O Sr Sr O O O O O O O Sr Ge Sr", "tags": "111110100100100011010101010011010011110010011010100100100001111001011011112111211211121112121122212211112122121221111112222221212122112222122222111111111111111111", "positions_angstrom": [[2.328, 2.801, 16.646], [9.608, 5.392, 10.547], [2.011, 8.538, 11.428], [5.984, 8.007, 15.509], [1.388, 2.65, 18.033], [1.683, 9.349, 5.857], [9.257, 6.623, 9.561], [3.358, 4.165, 8.453], [4.925, 0.256, 5.614], [8.302, 7.666, 10.329], [9.61, 0.079, 6.041], [5.833, 0.377, 8.081], [4.952, 1.927, 10.832], [0.012, 7.313, 8.733], [5.95, 8.423, 5.285], [5.747, 9.278, 8.351], [7.974, 1.365, 9.712], [2.861, 4.307, 16.965], [7.364, 8.308, 6.129], [8.432, 9.229, 10.678], [2.105, 6.207, 7.7], [4.592, 8.154, 11.762], [8.967, 1.576, 5.863], [0.518, 3.127, 11.484], [4.511, 8.769, 7.406], [5.666, 9.121, 9.919], [7.072, 8.589, 7.712], [4.584, 9.181, 5.812], [9.069, 1.629, 10.897], [0.949, 0.58, 12.105], [1.116, 0.447, 8.162], [4.943, 3.145, 11.848], [8.209, 4.13, 6.553], [3.106, 8.949, 5.134], [0.807, 5.843, 15.542], [3.246, 6.162, 12.361], [8.222, 10.275, 9.46], [7.286, 9.662, 11.736], [8.014, 2.541, 6.785], [8.266, 6.064, 8.454], [6.723, 8.456, 14.044], [0.682, 6.831, 7.329], [0.907, 7.991, 6.25], [9.943, 9.255, 11.281], [5.564, 9.481, 11.608], [1.533, 2.036, 8.147], [10.248, 1.809, 12.024], [8.243, 2.182, 8.357], [1.563, 5.015, 10.099], [2.145, 10.183, 7.169], [6.48, 2.259, 6.378], [0.969, 9.756, 11.096], [10.131, 0.107, 7.599], [10.202, 5.732, 6.673], [9.528, 1.831, 13.438], [7.892, 6.78, 5.96], [8.597, 5.654, 6.904], [3.987, 2.076, 7.187], [8.492, 9.428, 5.722], [0.514, 5.379, 12.712], [0.453, 4.749, 11.257], [3.493, 6.671, 9.84], [6.541, 1.843, 10.3], [5.31, 1.259, 6.818], [0.48, 10.253, 5.163], [3.743, 1.949, 9.733], [3.064, 2.584, 8.385], [1.258, 10.33, 9.631], [7.989, 9.249, 14.718], [2.675, 5.5, 9.02], [3.239, 7.378, 11.346], [4.94, 6.799, 15.891], [4.842, 0.474, 11.601], [1.615, 2.679, 15.217], [1.974, 9.578, 21.78], [3.261, 2.948, 19.692], [5.466, 9.939, 19.327], [5.28, 6.42, 17.412], [8.973, 9.578, 21.778], [5.457, 1.766, 16.82], [2.002, 8.022, 19.65], [3.725, 9.252, 23.592], [4.071, 8.273, 19.578], [5.42, 1.422, 18.824], [7.162, 1.121, 15.916], [1.97, 1.605, 21.578], [0.018, 9.646, 17.653], [0.626, 5.255, 19.95], [2.092, 6.691, 18.136], [5.474, 4.326, 21.778], [7.352, 3.047, 19.912], [8.974, 4.33, 21.782], [5.357, 6.737, 19.341], [0.14, 0.741, 19.864], [3.723, 1.559, 23.533], [0.223, 6.811, 23.543], [3.725, 10.691, 22.062], [1.894, 9.765, 18.621], [7.224, 6.81, 23.538], [1.975, 4.33, 21.777], [8.854, 8.368, 17.411], [7.236, 10.699, 20.052], [3.703, 10.743, 20.071], [5.332, 3.1, 19.792], [0.226, 4.0, 23.592], [6.766, 8.236, 19.213], [5.473, 8.105, 23.168], [0.223, 10.693, 22.063], [7.791, 4.353, 18.211], [7.222, 4.0, 23.594], [5.212, 5.558, 14.854], [0.223, 9.253, 23.592], [8.971, 1.606, 21.582], [9.13, 2.949, 18.111], [2.158, 4.585, 18.938], [3.862, 5.397, 19.913], [1.075, 8.569, 16.236], [8.724, 1.528, 19.454], [8.697, 7.371, 19.24], [8.973, 8.106, 23.169], [8.975, 6.857, 21.584], [3.725, 6.81, 23.54], [5.473, 2.854, 23.168], [5.471, 1.605, 21.582], [0.223, 1.56, 23.535], [2.077, 1.238, 19.409], [7.222, 9.251, 23.593], [5.605, 10.035, 17.319], [5.471, 6.853, 21.585], [10.498, 8.266, 19.517], [8.974, 2.854, 23.168], [1.973, 8.107, 23.172], [9.034, 5.862, 18.163], [7.044, 5.652, 19.853], [0.224, 5.445, 22.069], [5.475, 9.576, 21.776], [3.725, 5.443, 22.067], [7.224, 1.559, 23.539], [7.467, 9.695, 16.598], [7.224, 5.442, 22.066], [1.972, 6.857, 21.587], [1.974, 2.855, 23.164], [7.225, 10.693, 22.065], [3.724, 4.001, 23.592], [5.676, 9.529, 13.409], [5.789, 3.626, 17.866], [9.205, 6.039, 14.143], [9.596, 2.405, 15.785], [6.428, 4.246, 14.951], [7.716, 4.478, 16.128], [5.72, 5.516, 12.022], [1.903, 0.167, 14.753], [3.378, 7.176, 15.642], [3.405, 1.548, 16.746], [0.345, 0.518, 16.369], [7.318, 4.166, 13.476], [7.158, 7.151, 13.256], [5.351, 2.878, 15.106], [8.704, 0.265, 17.886], [6.985, 1.504, 13.238], [1.753, 6.982, 16.376], [2.483, 4.771, 14.072]]}, "run_times": ["melt and quench of 2 cells with the learned potential PET-MAD, 64 runs (162 atoms): 2,434 to 6,188 s each on 4 vCPUs (AMD EPYC, Intel Xeon).", "r²SCAN relaxation, 128 runs (162 atoms): 106 to 1,242 s each on 16 vCPUs (AMD EPYC, Intel Xeon).", "HSE06 single point, 4 runs (162 atoms): 413 to 866 s each on 16 vCPUs (AMD EPYC, Intel Xeon)."]}